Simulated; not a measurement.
{"film": "amorphous InGaZnO₄ of low density (4.75 g/cm³)", "defect": "one added H", "method": "Plane-wave PAW DFT in VASP 6.6.1, with the potentials In_d, Ga_d_GW, Zn, O and H, at 450 eV, in a periodic amorphous cell of about 72 metal atoms, made self-consistent at the one k-point (¼, ¼, ¼). Each run begins with a rough one in PBEsol, which in a charged cell gives a BRMIX warning, as it starts from neutral atoms. Every run is a single point at a structure that r²SCAN relaxed in our DFT code, in a cell that a learned potential had quenched. A defect's structure is a minimum from a search about one site. It needn't be the lowest there, nor its charge the stable one. The cell has one defect for about 100 O, and a uniform background cancels any charge. Its O are matched to the perfect film's by the least movement, which also names any vacant site, and a distance from the defect is from the nearest of that site and its H. r²SCAN and LAK are meta-GGAs, and HSE06 is a screened hybrid. A shift is a core electron's binding energy, as XPS sees it, less its element's mean in the perfect cell. An initial-state shift has no hole, and is that of the depth of r²SCAN's 1s level, for the metals too. A shift with the hole comes from the cost in total energy of taking an electron from one atom's O 1s, In 3d, Ga 2p or Zn 2p shell and out of the cell, while the valence electrons relax, without spin, and the atoms and the other core electrons are held. That cost less the 1s level's depth is set against its mean over eight O, or two atoms of that metal, drawn at random from the perfect cell, and the difference is added to the initial-state shift. A defect's cell is aligned with the perfect one on the levels of the half of the atoms that lie furthest from the defect. The atoms described are any hydroxyl's O, the nearest metal to any H on metal and, where electrons are trapped, the nearby metal or pair of metals whose spheres gain most s electrons in r²SCAN. Beside an H, those must also match the metals that hold the electrons in our DFT code. If that leaves no O or no metal, the most changed one is added, which is that within 4 Å whose 1s level the defect moves most, up or down. In, Ga and Zn count as bonded to O within 2.65, 2.35 and 2.5 Å, and to H within 2.45, 2.2 and 2.25, and H to O within 1.3.", "film's_making": "The film is modelled by 8 cubic, periodic and stoichiometric cells of 168 atoms, with no surface and no hydrogen of their own. A learned potential cooled each from a melt, at 10 K/ps from 1,900 to 700 K, in a swollen box that it then released, which left it less dense, with wider voids. r²SCAN relaxed the cells to zero pressure, though a cube keeps a shear stress of about 1 GPa, and aged them: it put a vacancy (neutral, and +2) or a proton at each O, or a hydride beside each metal atom, relaxed, undid that and relaxed again, and kept any form that was over 0.04 eV lower with no O–O or metal–metal bond. A wider search can still find lower ones. A sputtered or ALD film isn't made so, and its structure may differ.", "known_errors": "An initial-state shift can have the wrong sign beside a defect: in our first 450 or so defects, r²SCAN's hole added 0.4 to 1.0 eV at a hydroxyl, and took 0.3 to 1.0 eV from a metal with trapped electrons, 0.2 ± 0.1 from a hydride's metal and 0.1 ± 0.2 from an O beside a vacancy. Beside a charged defect that was alone, with no free carriers, the shifts would be roughly 0.2 eV higher for each positive charge and lower for each negative one, which can be 100% of them, and that isn't added. The few drawn atoms leave the zero of the shifts with a hole unsure by about 0.04 eV, or 8% of a shift of 0.5 eV. In five defects' cells, a cutoff of 600 eV or four k-points moved r²SCAN's shifts by at most 0.01 eV, or 2% of their mean size. Between gases, such shifts were within about 5% of those of PySCF with all electrons, though each metal had only two or three gases. No larger cell was tried, and no second code has repeated a film.", "lab_check": "Against hydroxyls' measured O 1s shifts in eight crystalline hydroxides and oxyhydroxides, r²SCAN's were 14% (0.16 eV) off on average, mostly too small, which passes our bar of 25%. LAK's and HSE06's were 12% off. In amorphous InGaZnO₄, ZnGa₂O₄ and ZnAl₂O₄, seven separations of O 1s from a metal's line, less the same in that metal's own oxide, were 92% (0.23 eV) off in r²SCAN, which misses that bar, though the sources themselves scatter by 0.1 to 0.3 eV. The shifts of metal–metal bonds in GaSe and InSe had the right sign and were 33% too small, but are too few for a test. No shift at a vacancy or a hydride was checked.", "series": "XPS shifts: added H atoms in amorphous InGaZnO₄ of low density (4.75 g/cm³)", "cell": {"name": "cell 1, site 100", "atoms_with_no_defect": "In24 Ga24 Zn24 O96", "side_Å": 13.92, "film's_density_g/cm³": 4.75}, "charge": "−1", "hydrogen_is": "a hydroxyl", "atoms_within_4_Å_of_the_defect_or_described_below,_by_their_numbers_in_this_cell,_xyz_in_Å": "H 168: 0.00 0.00 0.00; O 138: 0.35 -0.10 0.90; O 93: -0.53 -0.72 -2.10; Ga 44: -0.61 -1.32 2.00; Zn 67: 2.35 -0.51 0.59; O 145: 1.38 2.19 -0.39; O 102: -1.35 1.93 -1.28; Ga 36: -0.39 1.06 -2.63; Zn 65: -0.35 2.86 0.23; O 100: 2.14 -1.73 -0.88; O 116: -2.33 -1.27 1.43; Zn 53: 1.00 -1.73 -2.47; In 16: -2.97 0.89 0.75; O 157: 0.29 -2.89 1.58; In 17: 0.93 1.27 2.93; O 113: -0.17 2.79 2.15; O 135: -0.17 -0.41 3.52; O 153: 2.77 0.90 2.09; Zn 63: -2.00 -1.97 -2.41; O 96: -2.05 -3.19 -0.76; O 95: 1.20 1.56 -3.38; O 158: -3.74 0.33 -1.24; O 156: 3.93 0.32 -0.39; Zn 56: 1.44 3.05 -2.10", "about_this_form": ["Its H is bonded as at charge +1, and metals nearby trap the two further electrons. Except in Ga-rich films with no In, such forms nearly always lie over their site's form at +1 in HSE06, even with the Fermi level at the conduction edge.", "The film doesn't go back once this defect is undone, so its changes include a lasting rearrangement."], "atoms": [{"line": "O 1s of atom 138", "is": "a hydroxyl's O", "neighbours_(and_how_many_O_each_metal_has)": "Ga at 1.90 Å (4 O), Zn at 2.07 Å (5 O), In at 2.52 Å (5 O); H at 0.972 Å", "from_the_defect_Å": 0.97, "in_the_perfect_film": "Ga at 1.89 Å (4 O), Zn at 2.05 Å (5 O), In at 2.18 Å (6 O), In at 2.40 Å (5 O)", "moved_from_there_Å": 0.18, "initial-state_shift_in_r²SCAN_eV": 0.69, "of_which_the_change_from_the_perfect_film_eV": 0.79, "shift_with_the_hole_eV": {"r²SCAN": 1.45, "LAK": 1.58, "HSE06": 1.43}}, {"line": "In 3d of atom 16", "is": "a metal with a share of the trapped electrons", "neighbours": "O at 2.20 and 2.35 Å; nearest metal Zn at 3.32 Å", "from_the_defect_Å": 3.19, "in_the_perfect_film": "O at 2.15, 2.18, 2.23, 2.25, 2.26 and 2.27 Å; nearest metal Ga at 2.93 Å", "moved_from_there_Å": 2.15, "s_electrons_gained_in_r²SCAN": 0.44, "initial-state_shift_in_r²SCAN_eV": 0.02, "of_which_the_change_from_the_perfect_film_eV": -0.18, "shift_with_the_hole_eV": {"r²SCAN": -0.31, "LAK": -0.21, "HSE06": -0.36}}], "other_atoms_within_4_Å": {"columns": "the atom (and its neighbours), its distance from the defect in Å, its initial-state shift in r²SCAN, and the change in that from the perfect film, in eV", "rows": ["O 93 (GaZn2, was InGaZn2) 2.28 -0.01 -0.34", "Ga 44 (4 O) 2.47 0.12 0.06", "Zn 67 (5 O) 2.47 -0.50 -0.07", "O 145 (InZn2) 2.62 -0.82 -0.07", "O 102 (InGaZn, was In2GaZn) 2.68 -0.47 -0.57", "Ga 36 (4 O) 2.86 -0.17 -0.32", "Zn 65 (4 O) 2.89 -0.58 -0.08", "O 100 (InGaZn2) 2.89 -0.71 -0.23", "O 116 (InGa2) 3.02 0.11 -0.32", "Zn 53 (4 O) 3.18 0.18 -0.09", "O 157 (InGa2) 3.30 0.47 0.10", "In 17 (5 O) 3.33 0.17 0.15", "O 113 (In2Zn) 3.53 -0.39 -0.02", "O 135 (In2Ga) 3.54 0.00 0.00", "O 153 (In3Zn) 3.59 0.08 0.08", "Zn 63 (4 O) 3.70 0.07 -0.15", "O 96 (InGaZn, was In2Zn) 3.87 0.15 0.26", "O 95 (GaZn2) 3.91 -0.42 -0.20", "O 158 (In3) 3.95 -0.30 -0.31", "O 156 (In2GaZn) 3.97 -0.20 0.05", "Zn 56 (4 O) 3.97 -0.39 -0.09"]}, "initial-state_shifts_in_r²SCAN_of_the_cell's_95_O_other_than_a_hydroxyl's": {"mean_change_from_the_perfect_film_of_the_13_within_4_Å_eV": -0.12, "greatest_eV": {"here": 1.04, "at_the_same_sites_in_the_perfect_film": 1.22}, "number_over_+0.8_eV": {"here": 1, "at_the_same_sites_in_the_perfect_film": 2}}, "rough_addition_to_the_shifts_beside_the_defect_if_it_were_alone,_with_no_background_or_free_carriers,_as_a_point_charge_in_the_film's_calculated_static_permittivity_eV": -0.31, "mean_seconds_for_one_hole_on_16_vCPUs,_with_the_last_two_starting_from_r²SCAN's_orbitals": {"the start in PBEsol": 366, "r²SCAN": 633, "LAK": 702, "HSE06": 3166}, "run_times": ["r²SCAN ground state, with core levels and field gradients, in VASP, 2 runs (168 to 169 atoms): 685 to 711 s each on 16 vCPUs (AMD EPYC, Intel Xeon).", "single points with a core hole in r²SCAN, then LAK, then HSE06, in VASP, 2 runs (169 atoms): 4,607 to 5,130 s each on 16 vCPUs (AMD EPYC).", "LAK ground state, with core levels and field gradients, in VASP (169 atoms): 1,117 s on 16 vCPUs (AMD EPYC).", "HSE06 ground state, with core levels and field gradients, in VASP (169 atoms): 2,793 s on 16 vCPUs (AMD EPYC)."]}